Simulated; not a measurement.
{"subject": "Diffusion of Ta in place of Si, with one Si vacancy, along the (131) twin boundary of TiSi2 (C54)", "series": ["Vacancies, alone or with a guest, diffusing along the (131) twin boundary of TiSi2 (C54), in which the moving element changes", "Diffusion of Ta in place of Si, with one Si vacancy, along grain boundaries of TiSi2 (C54), in which the boundary changes"], "method": "Plane-wave PAW r²SCAN, at a cutoff of 360 eV, with no spin–orbit coupling, zero-point energy, tunnelling or entropy. The periodic cell has 144 sites and one defect, 8.3 Å from its images. Its size is fixed, as are the atoms at its second boundary, 13.7 Å away. The perfect crystal's cell has 96 sites, and meshes that are about as dense. A learned potential proposed the defect's forms and the hops between them, some of several atoms at once, within about 4.5 Å of the boundary. An optimiser of ours then relaxed on r²SCAN's forces the forms that might be lowest, and the forms and saddles of the lowest routes, aiming at 0.03 eV/Å, on 5 k-points and with a Gaussian smearing of 0.25 eV. Those runs had no spin. It passed by those of the host's hops that the potential, corrected by the case's DFT results, put about 0.3 eV or more under their route's top. For some lesser hop it found only a path that stays under the route's top, and no saddle. Hops in which atoms pass from site to site in a ring round the cell, or that take an antisite about half its width from the rest of the defect, were left out. Each relaxed hop was traced from end to end, in steps that move no atom by more than about 1 Å, so a short one may have no points but its ends and its top. No frequencies were calculated. Each energy is a single point on 27 k-points, with a search for lower electronic states, extrapolated from a smearing of 0.15 eV. There the program solves a few k-points and interpolates to the rest, and the search's trials take a coarser mesh. The other methods are such single points on r²SCAN's deciding structures, on 27 k-points, scaled to their own volume of TiSi2: PBEsol (330 eV, lengths × 0.996) and RPBE (330 eV, lengths × 1.0114). Lengths, charges and moments are r²SCAN's. A route is a chain of hops that carries Ta on without end, at least partly along the named direction, and its migration barrier is its highest point over that defect's lowest form. A guest and its vacancy or extra atom travel together, within about half the cell's width, so routes on which they part are left out. Of the host's atoms only Si was sent from site to site, so forms and routes with antisites weren't sought, though any that turned up count. They could raise or lower the barrier. Each migration barrier counts from the lowest state in its own cell, so where the boundary binds the mover it can have a higher one than the crystal and still carry more.", "known_errors": "In random cases without a gap, a second search, twice as hard and on another potential, changed the easiest direction's value by 0.03 eV on average (2% of the mean value), and by over 0.1 eV in 4 of 32, and the other direction's by 0.02 eV on average (1% of the mean value), and by over 0.1 eV in 3 of 32. In tests, mostly of metals' grain boundaries, a new search in a cell of about twice the area changed the easiest direction's value by 0.15 eV on average (8% of the mean value), and by over 0.1 eV in 7 of 12, and the other direction's by 0.13 eV on average (6% of the mean value), and by over 0.1 eV in 3 of 11. One ordered boundary or interface at 0 K isn't a real one, which is more disordered and has many routes. ", "lab_check": "Too few measurements could be compared to pass or fail our migration barriers in conducting compounds. The mean error of r²SCAN was 1.56 eV for 3 loosely measured activation energies of guests in films of TiN (205% of their size, with all of ours too high). Such measurements disagree widely, and a film may have open gaps between its grains.", "clean_boundary": {"method": "r²SCAN", "crystal": "C54", "disorientation_deg": 66.71, "energy_J_m2": 0.543, "excess_volume_A": -0.03, "work_of_separation_J_m2": 3.09, "roomiest_hole_radius_A": 1.89, "roomiest_hole_radius_in_the_bulk_A": 1.74, "repeat_in_coincidence_cells": 1, "found_by": "A search of 1,175 trials on interatomic potentials, ranked by the learned PET-MAD, varied the grains' slide, the boundary's number of atoms and its repeat, at the crystal's composition. r²SCAN relaxed the lowest candidates, and this is the lowest of those that ended soundly, or the simplest that ties with it."}, "structures": {"of": "Ta in place of Si, with one Si vacancy, at the boundary, relaxed in r²SCAN", "cell_A": [[6.2638, 7.4844, 0.0], [-3.5063, 7.4844, 0.0], [0.0, 0.0, 27.4326]], "boundary_at_z_A": 13.72, "symbols": "Ti Ti Ti Ti Ti Ti Ti Ti Si Si Si Si Si Si Si Si Si Si Si Si Si Si Si Si Ti Ti Ti Ti Ti Ti Ti Ti Ti Ti Ti Ti Ti Ti Ti Ti Ti Ti Ti Ti Ti Ti Ti Ti Ti Ti Ti Ti Ti Ti Ti Ti Ti Ti Ti Ti Ti Ti Ti Ti Si Si Si Si Si Si Si Si Si Si Si Si Si Si Si Si Si Si Si Si Si Si Si Si Si Si Si Si Si Si Si Si Si Si Si Si Si Si Si Si Si Si Si Si Si Si Si Si Si Si Si Si Si Si Si Si Si Si Si Si Si Si Si Si Si Si Si Si Si Si Si Si Si Si Si Si Si Si Ta", "lowest_form_A": [[1.4, 2.96, 0.41], [2.74, 5.87, 0.96], [4.99, 6.91, 25.63], [3.79, 4.06, 26.09], [2.78, 10.45, 0.41], [4.12, 13.36, 0.96], [6.37, 14.4, 25.63], [5.17, 11.55, 26.09], [5.22, 5.35, 0.4], [2.6, 0.58, 0.45], [0.2, 0.77, 0.92], [3.83, 3.39, 1.12], [1.33, 4.38, 25.55], [2.51, 1.89, 25.68], [2.54, 6.44, 25.9], [4.92, 1.69, 26.01], [6.6, 12.84, 0.4], [3.98, 8.06, 0.45], [1.58, 8.26, 0.92], [5.21, 10.88, 1.12], [2.71, 11.86, 25.55], [3.89, 9.37, 25.68], [3.92, 13.92, 25.9], [6.3, 9.17, 26.01], [5.14, 6.97, 2.62], [5.03, 2.37, 3.22], [2.6, 3.51, 4.98], [3.87, 6.38, 5.52], [0.06, 0.03, 7.25], [1.33, 2.89, 7.8], [3.77, 4.05, 9.53], [5.05, 6.9, 10.12], [1.24, 0.55, 11.88], [2.47, 3.46, 12.4], [4.86, 4.34, 14.12], [3.52, 1.68, 14.73], [1.1, 0.5, 16.3], [1.25, 5.15, 16.93], [3.66, 3.98, 18.7], [2.39, 1.1, 19.28], [6.21, 7.46, 20.98], [4.95, 4.59, 21.56], [2.5, 3.46, 23.25], [1.23, 0.6, 23.87], [6.51, 14.45, 2.62], [6.41, 9.86, 3.23], [3.98, 11.0, 4.98], [5.25, 13.87, 5.53], [1.44, 7.51, 7.24], [2.71, 10.38, 7.8], [5.15, 11.53, 9.53], [6.42, 14.38, 10.13], [2.63, 8.01, 11.74], [3.85, 10.86, 12.38], [6.28, 11.9, 14.09], [4.89, 9.04, 14.73], [2.46, 7.98, 16.46], [2.64, 12.6, 16.92], [5.04, 11.47, 18.69], [3.78, 8.59, 19.28], [7.59, 14.94, 20.99], [6.33, 12.08, 21.56], [3.88, 10.95, 23.25], [2.6, 8.09, 23.87], [2.58, 1.94, 2.66], [1.45, 4.5, 2.73], [3.88, 4.83, 3.22], [2.69, 7.36, 3.28], [1.42, 5.99, 4.95], [3.78, 1.04, 5.0], [1.33, 1.37, 5.5], [5.04, 3.9, 5.56], [3.77, 2.5, 7.2], [2.61, 5.03, 7.27], [5.04, 5.38, 7.79], [2.5, 0.42, 7.85], [2.6, 6.49, 9.48], [4.92, 1.55, 9.52], [2.48, 1.91, 10.09], [1.34, 4.42, 10.12], [4.94, 3.03, 11.8], [3.82, 5.58, 11.88], [3.7, 1.02, 12.26], [1.22, 5.82, 12.2], [1.03, 2.06, 14.08], [5.52, 6.65, 14.71], [2.41, 3.97, 14.91], [3.73, 5.59, 16.44], [4.82, 2.97, 16.5], [2.36, 2.64, 16.98], [3.54, 0.16, 17.12], [4.85, 1.53, 18.74], [2.49, 6.45, 18.76], [4.94, 6.11, 19.26], [1.22, 3.6, 19.29], [2.5, 4.98, 20.95], [3.66, 2.45, 21.03], [1.22, 2.11, 21.53], [3.77, 7.07, 21.6], [3.66, 0.98, 23.25], [1.35, 5.94, 23.28], [3.8, 5.59, 23.78], [4.94, 3.07, 23.84], [3.96, 9.43, 2.66], [2.83, 11.98, 2.73], [5.26, 12.31, 3.22], [4.07, 14.85, 3.29], [2.81, 13.48, 4.96], [5.16, 8.52, 5.0], [2.71, 8.85, 5.49], [6.42, 11.39, 5.56], [5.15, 9.99, 7.21], [3.99, 12.52, 7.29], [6.43, 12.86, 7.79], [3.87, 7.9, 7.84], [3.98, 13.99, 9.51], [6.32, 9.03, 9.56], [3.88, 9.4, 10.03], [2.71, 11.9, 10.14], [6.31, 10.53, 11.8], [5.1, 13.03, 11.91], [5.07, 8.47, 12.23], [2.74, 13.28, 12.42], [2.44, 9.35, 14.05], [6.47, 14.24, 14.85], [3.82, 11.48, 14.82], [5.05, 12.95, 16.34], [6.2, 10.47, 16.44], [3.76, 10.12, 16.95], [4.95, 7.65, 17.07], [6.22, 9.0, 18.71], [3.86, 13.94, 18.73], [6.31, 13.6, 19.24], [2.6, 11.09, 19.29], [3.88, 12.48, 20.94], [5.04, 9.94, 21.03], [2.61, 9.59, 21.53], [5.15, 14.55, 21.59], [5.04, 8.47, 23.25], [2.73, 13.43, 23.28], [5.18, 13.08, 23.78], [6.32, 10.56, 23.84], [2.74, 6.44, 14.15]], "top_of_the_easiest_route_A": [[1.4, 2.96, 0.41], [2.74, 5.87, 0.96], [4.99, 6.91, 25.63], [3.79, 4.06, 26.09], [2.78, 10.45, 0.41], [4.12, 13.36, 0.96], [6.37, 14.4, 25.63], [5.17, 11.55, 26.09], [5.22, 5.35, 0.4], [2.6, 0.58, 0.45], [0.2, 0.77, 0.92], [3.83, 3.39, 1.12], [1.33, 4.38, 25.55], [2.51, 1.89, 25.68], [2.54, 6.44, 25.9], [4.92, 1.69, 26.01], [6.6, 12.84, 0.4], [3.98, 8.06, 0.45], [1.58, 8.26, 0.92], [5.21, 10.88, 1.12], [2.71, 11.86, 25.55], [3.89, 9.37, 25.68], [3.92, 13.92, 25.9], [6.3, 9.17, 26.01], [5.13, 6.96, 2.62], [5.03, 2.36, 3.23], [2.59, 3.49, 4.98], [3.86, 6.36, 5.52], [0.05, -0.0, 7.25], [1.31, 2.86, 7.83], [3.76, 3.97, 9.5], [5.03, 6.83, 10.1], [1.26, 0.41, 11.86], [2.44, 3.37, 12.33], [4.78, 4.44, 14.06], [3.54, 1.71, 14.71], [1.19, 0.62, 16.45], [1.21, 5.18, 16.92], [3.68, 4.01, 18.72], [2.41, 1.16, 19.25], [6.21, 7.49, 21.0], [4.95, 4.61, 21.56], [2.5, 3.47, 23.25], [1.23, 0.61, 23.87], [6.51, 14.44, 2.62], [6.41, 9.84, 3.23], [3.97, 10.98, 4.97], [5.24, 13.84, 5.52], [1.43, 7.48, 7.25], [2.7, 10.34, 7.82], [5.13, 11.46, 9.49], [6.4, 14.33, 10.13], [2.58, 7.98, 11.87], [3.85, 10.86, 12.44], [6.16, 12.08, 14.17], [4.82, 9.14, 14.76], [2.53, 8.02, 16.36], [2.6, 12.59, 17.07], [5.05, 11.51, 18.7], [3.79, 8.6, 19.27], [7.6, 14.96, 21.0], [6.33, 12.1, 21.55], [3.88, 10.96, 23.26], [2.6, 8.1, 23.87], [2.58, 1.94, 2.66], [1.45, 4.49, 2.72], [3.88, 4.82, 3.23], [2.68, 7.35, 3.29], [1.42, 5.96, 4.95], [3.77, 1.01, 5.0], [1.32, 1.34, 5.5], [5.04, 3.88, 5.56], [3.76, 2.46, 7.2], [2.59, 5.0, 7.28], [5.03, 5.34, 7.77], [2.49, 0.38, 7.85], [2.58, 6.44, 9.51], [4.93, 1.48, 9.56], [2.45, 1.84, 10.06], [1.33, 4.37, 10.11], [4.93, 3.02, 11.81], [3.7, 5.52, 11.87], [3.65, 1.0, 12.2], [1.29, 5.71, 12.26], [0.28, 2.4, 13.08], [3.7, 6.89, 14.11], [2.34, 4.07, 14.81], [3.7, 5.52, 16.31], [4.83, 3.0, 16.47], [2.4, 2.73, 16.93], [3.61, 0.19, 17.02], [4.86, 1.53, 18.71], [2.5, 6.48, 18.73], [4.94, 6.16, 19.24], [1.22, 3.63, 19.29], [2.51, 5.01, 20.94], [3.68, 2.47, 21.03], [1.23, 2.14, 21.51], [3.77, 7.08, 21.6], [3.66, 0.99, 23.25], [1.35, 5.96, 23.28], [3.8, 5.6, 23.78], [4.94, 3.08, 23.84], [3.96, 9.42, 2.66], [2.83, 11.97, 2.72], [5.26, 12.3, 3.23], [4.06, 14.84, 3.29], [2.8, 13.45, 4.95], [5.15, 8.49, 5.0], [2.7, 8.83, 5.5], [6.42, 11.36, 5.56], [5.14, 9.94, 7.21], [3.97, 12.48, 7.26], [6.41, 12.84, 7.79], [3.87, 7.87, 7.87], [3.97, 13.92, 9.49], [6.3, 8.99, 9.59], [3.89, 9.35, 10.13], [2.7, 11.83, 10.09], [5.16, 12.91, 11.84], [5.05, 8.2, 12.34], [2.65, 13.21, 12.18], [2.4, 9.53, 14.12], [5.18, 14.53, 14.11], [7.5, 14.26, 14.58], [3.71, 11.53, 14.93], [5.0, 13.14, 16.35], [6.22, 10.5, 16.43], [3.77, 10.15, 16.98], [5.0, 7.57, 16.98], [6.22, 9.03, 18.68], [3.89, 13.98, 18.78], [6.33, 13.64, 19.22], [2.62, 11.09, 19.32], [3.88, 12.5, 20.95], [5.05, 9.96, 21.02], [2.61, 9.61, 21.54], [5.15, 14.58, 21.58], [5.04, 8.48, 23.25], [2.73, 13.44, 23.29], [5.18, 13.09, 23.77], [6.32, 10.57, 23.84], [6.28, 6.58, 14.66]]}, "run_times": ["search for forms and paths on the learned potential PET-MAD (143 atoms): 2,275 s on 16 vCPUs (AMD EPYC).", "r²SCAN relaxations of forms, paths and saddles in the DFT code, 13 runs (143 atoms): 18 to 135 s each on one H100.", "force constants on the learned potential PET-MAD, from which DFT's optimiser starts, 11 runs (143 atoms): 34 to 338 s each on 8 vCPUs (AMD EPYC, Intel Xeon).", "search for forms and paths on the learned potential PET-MAD, 13 runs (95 to 143 atoms): 3 to 530 s each on 8 vCPUs (AMD EPYC, Intel Xeon).", "r²SCAN single point, with a search for lower electronic states, in the DFT code, 9 runs (143 atoms): 29 to 50 s each on one H100.", "PBEsol stresses of the perfect crystal, for its lattice, in the DFT code (6 atoms): 76 s on 16 vCPUs (AMD EPYC).", "PBEsol single point, with a search for lower electronic states, in the DFT code, 4 runs (143 atoms): 18 to 33 s each on one H100.", "RPBE stresses of the perfect crystal, for its lattice, in the DFT code (6 atoms): 59 s on 16 vCPUs (AMD EPYC).", "RPBE single point, with a search for lower electronic states, in the DFT code, 4 runs (143 atoms): 18 to 19 s each on one H100.", "r²SCAN single point, with a search for lower electronic states, in the DFT code (144 atoms): 28 s on one H200.", "PBEsol single point, with a search for lower electronic states, in the DFT code (144 atoms): 19 s on one H200.", "RPBE single point, with a search for lower electronic states, in the DFT code (144 atoms): 22 s on one H200.", "r²SCAN relaxations of forms, paths and saddles in the DFT code, 4 runs (95 atoms): 270 to 629 s each on 8 vCPUs (AMD EPYC 9755).", "r²SCAN single point, with a search for lower electronic states, in the DFT code, 6 runs (95 to 96 atoms): 278 to 445 s each on 8 vCPUs (AMD EPYC, AMD EPYC 9755).", "PBEsol single point, with a search for lower electronic states, in the DFT code, 4 runs (95 to 96 atoms): 115 to 242 s each on 8 vCPUs (AMD EPYC, AMD EPYC 9755).", "RPBE single point, with a search for lower electronic states, in the DFT code, 4 runs (95 to 96 atoms): 99 to 206 s each on 8 vCPUs (AMD EPYC, AMD EPYC 9755)."]}